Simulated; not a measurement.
{"material": "amorphous Sn₆₈Zn₁₄Hf₁₂Ge₆ oxide", "nominal_atomic_percent": {"Ge": 2.1, "Hf": 4.2, "O": 65.03, "Sn": 23.78, "Zn": 4.9}, "how_its_cells_were_made": "The learned potential PET-MAD-S 1.6 cooled 6 melts of about 100 atoms (starting temperature 3300 to 3800 K) at 73 to 83 K/ps, with its pressure corrected to DFT's, to 45% of their starting temperature, and then to 300 K in a few ps. VASP, in r²SCAN+rVV10 without spin, then relaxed each glass's atoms and volume at 0 K. Springs kept the hot anions from pairing. So fast a quench leaves more disorder than a real glass has, and the composition may really crystallise or unmix.", "cell": "Number 1 of 6. One cell's values scatter about the glass's.", "atoms_in_the_cell": {"Ge": 2, "Hf": 4, "O": 65, "Sn": 24, "Zn": 5}, "structure": {"method": "A learned potential's quench, last relaxed in r²SCAN+rVV10 by our DFT code.", "cubic_cell_side_angstrom": 10.662, "positions_angstrom": {"Ge": [[10.59, 4.81, 7.06], [4.61, 10.57, 3.63]], "Hf": [[3.29, 3.13, 7.0], [7.46, 8.25, 2.97], [10.2, 7.5, 5.44], [0.09, 2.98, 4.5]], "O": [[0.48, 9.22, 5.31], [5.69, 9.52, 10.64], [8.88, 0.95, 0.02], [1.86, 7.26, 1.45], [6.99, 6.51, 7.83], [5.02, 4.56, 0.16], [4.29, 4.22, 5.48], [7.55, 1.18, 2.23], [2.13, 6.96, 9.0], [8.1, 7.36, 4.78], [5.56, 7.13, 2.26], [2.78, 8.48, 6.93], [4.86, 1.67, 6.42], [3.27, 8.06, 3.45], [7.86, 9.13, 9.29], [9.0, 8.7, 6.69], [0.65, 10.13, 8.2], [2.06, 3.07, 4.73], [5.6, 1.48, 0.03], [7.96, 3.98, 0.74], [8.76, 9.82, 3.82], [1.71, 4.61, 7.18], [6.41, 0.72, 8.23], [2.64, 0.18, 3.94], [10.52, 3.32, 0.72], [0.3, 2.26, 9.13], [3.9, 10.29, 1.91], [0.45, 10.03, 1.76], [0.05, 1.66, 2.8], [0.49, 4.59, 3.03], [10.5, 7.35, 3.25], [1.67, 6.87, 5.12], [2.2, 1.56, 7.02], [10.65, 6.66, 7.41], [9.03, 0.67, 7.55], [10.21, 3.14, 6.55], [5.6, 6.85, 5.49], [10.07, 6.22, 0.73], [1.78, 5.0, 10.54], [5.51, 8.6, 7.81], [6.8, 9.93, 5.93], [7.26, 6.68, 0.09], [4.32, 9.77, 5.26], [0.05, 8.27, 9.95], [8.79, 3.53, 3.55], [2.78, 2.66, 2.01], [5.02, 1.65, 3.65], [4.08, 5.81, 7.8], [7.61, 2.93, 8.83], [8.66, 8.98, 1.49], [5.81, 4.03, 2.92], [4.46, 7.13, 10.41], [2.81, 9.24, 10.65], [7.58, 1.67, 5.28], [7.95, 5.98, 2.66], [3.4, 5.36, 3.06], [10.03, 5.31, 5.38], [9.93, 4.72, 8.81], [6.02, 9.54, 3.25], [10.43, 1.07, 5.3], [7.13, 4.18, 5.9], [2.19, 1.06, 0.19], [5.38, 3.61, 7.88], [3.22, 3.33, 9.16], [3.65, 10.52, 8.59]], "Sn": [[3.75, 3.45, 3.62], [0.29, 1.29, 7.34], [10.56, 8.13, 1.33], [2.17, 9.02, 8.76], [9.48, 4.69, 1.91], [2.39, 9.06, 5.04], [4.07, 0.22, 10.54], [1.84, 0.84, 2.24], [1.7, 2.98, 10.47], [6.97, 2.49, 3.53], [6.8, 2.37, 7.02], [7.01, 8.03, 6.46], [6.43, 5.38, 1.34], [5.02, 10.43, 7.06], [8.74, 10.62, 5.66], [9.29, 0.29, 2.13], [6.3, 7.81, 9.52], [3.77, 8.13, 1.42], [9.2, 2.95, 9.93], [3.55, 5.46, 9.69], [5.67, 5.27, 6.74], [0.3, 6.28, 9.56], [7.14, 0.2, 10.02], [1.61, 6.24, 3.2]], "Zn": [[8.16, 5.24, 4.62], [9.59, 9.35, 8.53], [4.6, 6.63, 3.94], [5.77, 3.16, 9.76], [2.44, 6.48, 6.92]]}}, "density": {"method": "The volume that VASP's r²SCAN+rVV10 gave after the learned potential's quench.", "known_error": "It was 4% from the measured density (root mean square) in 45 oxide glasses and dense films.", "g_per_cm3": 6.95}, "thermal_conductivity": {"method": "Calculated by the harmonic theory of Allen and Feldman, in r²SCAN+rVV10 without spin, by our plane-wave PAW DFT code. That relaxed the cell's atoms again at its volume, to 0.003 eV/Å, and found its force constants by perturbation theory, at 500 eV and Γ. They were interpolated to 4×4×4 wavevectors, with the long-ranged forces of the Born charges. A mode's diffusivity sums its couplings to the others by the heat flux, and we gave that sum's delta function a Gaussian's standard deviation of 1.1 meV, which is four spacings of the lower half of the modes. The modes have Bose–Einstein statistics, and the structure is frozen at every temperature. Anharmonicity, the long free paths of sound waves, any electrons' heat and a film's interfaces are left out.", "known_error": "It usually reads low, and it failed its check on films. For about 55 bulk oxide glasses at room temperature, it gave a median 0.8 of the measured value, and 0.65 to 1.1 for eight in ten. About a quarter of those were measured as diffusivities, which we multiplied by our own heat capacities. For 19 oxide and nitride films the median was 0.8 too, but that range was 0.5 to 1.6, and it predicted the changes between one laboratory's films no better than assuming none. In–Zn and In–Ga–Zn oxides read 0.45 to 0.75, and no oxide of Hf or Zr could be checked. Other temperatures are nearly unchecked, and the cold values can be much lower still, as Si₃N₄'s was at 100 K.", "at_300_k_w_per_m_k": 0.821, "along_x_y_and_z_at_300_k_w_per_m_k": [0.81, 0.845, 0.807], "by_temperature_w_per_m_k": {"100 K": 0.429, "150 K": 0.581, "200 K": 0.69, "250 K": 0.767, "300 K": 0.821, "400 K": 0.888, "500 K": 0.924, "600 K": 0.946}}, "dielectric_response": {"method": "Perturbation theory in r²SCAN+rVV10 by our DFT code, on a shifted 2×2×2 mesh, with the ions' part from the harmonic modes at Γ. One soft mode can dominate that part in a cell.", "known_error": "These weren't themselves checked against measurements. In 356 oxide cells both constants were a median 2% above those of a method in VASP, whose static constant erred by about 25% against measured oxides. That one was 1.6 to 1.8 times too high for five of nine films with much La or Zr, and only 0.4 to 0.6 of the four highest measured constants, those of Nb₂O₅, SrTa₂O₆, LaLuO₃ and a bismuth borate.", "electronic_dielectric_constant": 4.31, "static_dielectric_constant": 15.5, "mean_born_charges_e": {"Ge": 3.83, "Hf": 4.9, "O": -2.13, "Sn": 4.16, "Zn": 2.23}}, "run_times": ["r²SCAN+rVV10 relaxation, perturbation theory with a field and Allen–Feldman sums in our DFT code (100 atoms): 578 s on 16 vCPUs (AMD EPYC)."]}